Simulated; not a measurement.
{"formula": "Sc6SnSe3S2", "space_group": "C2/m", "property": "Mössbauer parameters", "of": {"nucleus": "119Sn"}, "method": {"name": "r²SCAN", "program": "dft", "known_error": "In our tests its isomer shifts missed 27 measured ones by 0.12 mm/s on average, and its splittings were typically a quarter off, and too large for tin(II)."}, "notes": ["The parameters are for atoms at rest. Velocities are for the γ ray of 23.87 keV. The splitting has the sign of eQVzz, for the excited level's tabulated quadrupole moment Q of −132 mb (Stone, IAEA, INDC(NDS)-0833, 2021).", "The isomer shift is against CaSnO₃ or SnO₂, from the density at the nucleus by a straight line that is fitted to the measured shifts of 27 sites. How well it ranks similar crystals hasn't been tested.", "Spin–orbit coupling is left out, which can move the gradients at and beside Sn. In our tests it moved some heavy elements' by next to nothing, and Bi's in Bi₂Se₃ by over half.", "Where the asymmetry is near 1, the signs and Vzz's axis say little."], "values": {"sites": {"Sn": {"isomer_shift_mm_per_s": 1.95, "quadrupole_splitting_mm_per_s": 0.47, "Vzz_1e21_V_per_m2": -5.08, "asymmetry": 0.86, "Vzz_axis": "at 48° to its shortest bond (to Sc)"}}}, "structure": {"cell": {"a": 16.886, "b": 3.827, "c": 7.778, "beta": 103.47}, "sites": [["Sc", "4i", 0.172, 0, 0.1099], ["Sc", "4i", 0.1754, 0, 0.5713], ["Sc", "4i", 0.492, 0, 0.7364], ["Sn", "2a", 0, 0, 0], ["Se", "2c", 0, 0, 0.5], ["Se", "4i", 0.3355, 0, 0.168], ["S", "4i", 0.3321, 0, 0.6613]], "relaxed_in": "r²SCAN", "starting_structure": "a calculated one from the Alexandria database"}, "ground_state": {"method": "r²SCAN", "program": "dft", "energy_above_hull_meV_per_atom": 82, "magnetic_order": "none"}, "notes_on_the_results": {"notes": ["By Löwdin's projections, Sn's valence shell holds 1.44 s and 3.47 p electrons, of which the p orbital along the axis of Vzz holds 1.20 electrons, and the two across it 1.13 each on average. These counts move charge from anions to cations, so they compare only between sites with like neighbours, and to about 0.03 electron. In our tests an imbalance of under 0.2 electron followed the gradient poorly. In a few test crystals an s electron was worth about +3.6 mm/s of shift, and a p electron −0.4."]}, "run_times": {"this_property": ["r²SCAN single point with electric field gradients, 2 runs (12 atoms): 20 s (392 k-points) and 39 s (864 k-points) on 16 vCPUs (Intel Xeon).", "r²SCAN single point (12 atoms, 392 k-points): 30 s on 16 vCPUs (Intel Xeon).", "Together these used 24 vCPU-minutes."]}}